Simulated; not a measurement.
{"fragment": "Co(PF3)", "formula": "CoPF3", "face": "CoSi₂(110)", "about": "Part of a network of reactions for the thermal atomic layer deposition of CoSi2 on itself. The slab was cut from the crystal at rev-vdW-DF2's lattice (a = 5.349 Å), and is 7.6 Å thick, with its lowest 60% of atoms held and Co and Si outermost. In rev-vdW-DF2 its surface energy is 16% above that of the lowest face that was tried, (111), at chemical potentials midway between those of the film's equilibria with its two neighbouring solids. In rev-vdW-DF2's tests of this slab with Cl, CO and an adatom, a finer k-mesh than the energies' moved an energy of adsorption by up to 0.03 eV (1.8%), a wider cell (where the site was the same) by 0.02 eV (1.3%), and more held layers by 0.03 eV (1.8%), where the percentages are of those energies' mean size.", "method": "Plane-wave PAW DFT. rev-vdW-DF2 made the structures and vibrations, from starts that learned potentials proposed, and r²SCAN+rVV10, optB88-vdW and RPBE are single points on those structures. optB88-vdW is close kin to rev-vdW-DF2, so their agreement shows little, and RPBE has no dispersion, so it binds large fragments too weakly. A star marks what is adsorbed. Each fragment is alone in its cell on a clean face, where a film that grows is crowded and rough. Energies are electronic, with no zero-point energy unless they say so. The slab is Co30Si60, with its lowest 54 atoms held, in a cell of 1.21 nm² by 25 Å, with a dipole correction. Its k-mesh is 2×2 shifted for structures and 3×3 shifted for energies, which are extrapolated from a Gaussian smearing of 0.2 eV. Each energy had a search for lower electronic states. rev-vdW-DF2's also tested for a magnet, and the other methods have spin only where it found one. Free molecules and solids were relaxed in rev-vdW-DF2 too, in cells and meshes of their own, and each method has one cutoff for them and the slab. Atoms count as bonded within 1.22 times the sum of their covalent radii plus 0.1 Å, and hollows of different stacking aren't told apart. Wavenumbers are with the slab held still, so by the reduced mass the stretch of a bond to one of its atoms is too low, by up to about half where that atom is much the lighter.", "search": "The learned potential PET-MAD relaxed 112 starts, which were made by docking it at random sites. It then tried 96 changes to the lowest. Another learned potential relaxed 144 more starts. DFT relaxed 3 of the proposed structures.", "known_errors": ["Against 9 binding energies of H, O and small molecules on Ru, Rh and Ir, derived from measurements, the mean absolute error was 0.33 eV (29% of the mean size) in rev-vdW-DF2, 0.49 (43%) in r²SCAN+rVV10, 0.33 (29%) in optB88-vdW and 0.29 (25%) in RPBE. In rev-vdW-DF2, all of them were too strong. RPBE's error is mostly that of NH₃ and two alkanes, which it binds too weakly or not at all. In rev-vdW-DF2, 7 differences between them of over 0.2 eV (0.61 on average) were 25% off, and 100% had the right sign. So rev-vdW-DF2 missed our pass mark (0.2 eV and 25%, with differences under 50% off and 85% right in sign). Trends between faces are barely tested. No measured case had a halogen, a precursor or a large ligand, or was on Mo or a compound.", "In all 26 whole reactions that were checked against tabulated enthalpies (of metal halides, carbonyls and RuO₄), all four methods put the way from the gaseous precursor to the film too far uphill, by a mean 1.6 to 1.9 eV a molecule (47% to 57% of the mean size). Their spread doesn't show this error, and how it's shared among the steps is unknown.", "A random 75 early fragments were searched again, about three times as hard and from another seed. In rev-vdW-DF2 that found a state over 0.1 eV lower (3% of a mean formation energy) in 6 of them, by at most 0.8 eV. The larger ones among them had had about 50 to 65 starts on PET-MAD, where later ones have 112."], "first_starts_that_became_something_else_on_PET-MAD": {"Co(PF2)* + F*": 36, "Co(PF)* + 2 F*": 4, "Co(PF2)F*": 1, "Co* + PF3*": 1}, "formation_energy_eV": {"reaction": "Co(solid) + 3 HF(g) + PH3(g) → Co(PF3)* + 3 H2(g)", "rev-vdW-DF2": -3.84, "r²SCAN+rVV10": -4.14, "optB88-vdW": -3.84, "RPBE": -2.95, "range": "1.19 eV, 32% of their mean size (0.30 eV without RPBE)", "signs": "agree"}, "in_rev-vdW-DF2": {"bonded": "Co to 4 Co and 6 Si", "bonds_to_the_slab_Å": {"Co1–Si(s)": [2.43, 2.43, 2.44, 2.44, 2.56, 2.57], "Co1–Co(s)": [2.67, 2.68, 2.73, 2.73]}, "own_bonds_Å": {"Co1–P3": 2.06, "F2–P3": 1.58, "P3–F4": 1.58, "P3–F5": 1.58}, "bader_charge_e": -0.19, "bader_charges_e": {"Co1": -0.15, "F2": -0.8, "P3": 2.36, "F4": -0.8, "F5": -0.8}, "work_function_eV": {"clean": 5.09, "with_it": 5.14}, "d_band_centre_of_the_bonded_atoms_when_clean_eV": -1.32, "largest_move_of_a_slab_atom_Å": 0.14, "wavenumbers_cm-1": "15 45 51 115 137 170 214 239 314 354 355 498 818 822 823", "structure_Å": "Co1 0.00 0.00 0.20; F2 -1.37 -0.42 3.01; P3 -0.04 -0.02 2.27; F4 0.93 -0.98 3.07; F5 0.26 1.30 3.08; Co(s) -0.60 1.73 -1.82; Co(s) 0.61 -1.72 -1.82; Si(s) 1.33 0.46 -1.94; Si(s) -1.31 -0.46 -1.94; Co(s) -2.51 -0.88 -0.04; Co(s) 2.52 0.88 -0.03; Si(s) -2.00 1.35 -0.03; Si(s) -0.72 -2.31 -0.03; Si(s) 0.74 2.31 -0.04; Si(s) 2.02 -1.34 -0.04"}, "run_times": ["a search for a fragment's poses with the learned potential PET-MAD (95 atoms): 1,210 s on 16 vCPUs (AMD EPYC).", "relaxations with a learned potential, and not DFT (95 atoms): 44 s on one shared H100.", "rev-vdW-DF2 relaxation of a slab, 4 runs (90 to 95 atoms): 25 to 296 s each on 16 vCPUs (AMD EPYC, Intel Xeon).", "rev-vdW-DF2 single point on a slab, with a search for lower electronic states, 3 runs (90 to 95 atoms): 59 to 538 s each on 16 vCPUs (AMD EPYC, Intel Xeon).", "r²SCAN+rVV10 single point on a slab, with a search for lower electronic states, 2 runs (90 to 95 atoms): 132 to 135 s each on 16 vCPUs (AMD EPYC).", "optB88-vdW single point on a slab, with a search for lower electronic states, 2 runs (90 to 95 atoms): 82 to 154 s each on 16 vCPUs (Intel Xeon).", "RPBE single point on a slab, with a search for lower electronic states, 2 runs (90 to 95 atoms): 38 to 78 s each on 16 vCPUs (AMD EPYC, Intel Xeon).", "rev-vdW-DF2 force constants of an adsorbate by finite differences in the DFT code (95 atoms): 371 s on 16 vCPUs (AMD EPYC)."]}